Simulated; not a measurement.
{"material": "amorphous Hf₇₁Al₁₉Zr₁₀ oxide", "nominal_atomic_percent": {"Al": 6.54, "Hf": 24.44, "O": 65.58, "Zr": 3.44}, "how_its_cells_were_made": "The learned potential PET-MAD-S 1.6 cooled 6 melts of about 99 atoms (starting temperature 4000 to 4400 K) at 88 to 97 K/ps, with its pressure corrected to DFT's, to 45% of their starting temperature, and then to 300 K in a few ps. VASP, in r²SCAN+rVV10 without spin, then relaxed each glass's atoms and volume at 0 K. Springs kept the hot anions from pairing. So fast a quench leaves more disorder than a real glass has, and the composition may really crystallise or unmix.", "cell": "Number 3 of 6. One cell's values scatter about the glass's.", "atoms_in_the_cell": {"Al": 8, "Hf": 24, "O": 66, "Zr": 3}, "structure": {"method": "A learned potential's quench, last relaxed in r²SCAN+rVV10 by our DFT code.", "cubic_cell_side_angstrom": 10.686, "positions_angstrom": {"Al": [[9.83, 0.13, 2.5], [3.92, 9.1, 0.12], [8.2, 4.71, 3.18], [5.39, 3.21, 3.2], [2.94, 6.17, 6.59], [5.06, 7.69, 4.48], [6.6, 8.03, 10.33], [4.53, 3.61, 5.99]], "Hf": [[4.49, 1.33, 0.48], [9.45, 8.8, 7.94], [6.11, 3.33, 9.24], [0.41, 5.09, 0.91], [8.86, 7.88, 2.23], [2.78, 10.08, 2.9], [10.26, 5.69, 8.37], [0.65, 0.52, 5.08], [8.95, 2.95, 0.43], [6.46, 10.55, 8.77], [9.36, 1.78, 7.83], [7.65, 10.47, 5.12], [0.84, 8.24, 0.31], [1.98, 9.39, 8.09], [4.59, 0.23, 5.29], [1.84, 2.63, 2.8], [1.23, 3.53, 6.51], [3.08, 5.71, 2.83], [3.6, 1.43, 8.09], [3.07, 6.07, 10.1], [7.53, 3.65, 6.22], [8.3, 7.15, 5.29], [6.08, 5.57, 1.02], [6.85, 0.22, 1.75]], "O": [[10.0, 7.07, 6.64], [0.93, 6.45, 9.74], [3.29, 1.07, 3.78], [0.39, 9.59, 6.68], [8.99, 7.18, 8.95], [1.52, 9.48, 4.36], [4.11, 9.21, 4.25], [8.67, 1.28, 1.69], [8.48, 9.0, 6.19], [2.11, 6.68, 1.27], [2.24, 6.64, 4.47], [2.09, 0.57, 9.21], [10.23, 6.9, 1.21], [6.53, 4.42, 2.66], [0.36, 1.5, 6.83], [8.07, 9.71, 2.82], [6.7, 8.26, 4.76], [3.69, 3.71, 3.17], [3.08, 4.51, 5.86], [5.89, 3.27, 4.91], [4.71, 10.19, 1.5], [3.29, 10.42, 6.92], [4.16, 2.71, 9.75], [0.36, 2.83, 1.16], [1.33, 4.59, 2.7], [8.1, 1.65, 6.12], [1.15, 2.54, 4.7], [0.87, 0.7, 2.85], [7.43, 5.83, 6.61], [6.38, 8.29, 8.57], [5.61, 4.16, 7.3], [2.38, 9.34, 1.11], [3.86, 2.01, 6.16], [5.61, 1.97, 2.0], [8.64, 4.21, 4.74], [6.55, 1.37, 10.39], [2.74, 8.25, 9.65], [5.66, 1.59, 8.06], [7.11, 3.85, 0.27], [8.01, 6.43, 3.38], [6.02, 5.51, 9.55], [2.15, 2.9, 8.14], [4.16, 5.14, 0.92], [9.9, 7.84, 4.06], [10.12, 1.86, 9.69], [9.88, 4.47, 10.0], [1.98, 4.31, 10.44], [4.65, 6.81, 6.0], [6.17, 0.44, 3.93], [7.42, 7.11, 0.9], [0.27, 9.16, 9.27], [4.83, 6.66, 3.08], [9.56, 0.3, 4.33], [9.24, 4.37, 1.86], [9.97, 3.83, 7.22], [6.11, 10.38, 6.52], [2.65, 1.67, 1.1], [7.04, 9.66, 0.07], [4.49, 10.45, 9.64], [8.48, 10.63, 8.35], [3.76, 5.98, 8.23], [4.92, 7.61, 0.15], [2.25, 7.81, 6.88], [1.24, 5.47, 7.13], [7.87, 3.13, 8.32], [10.25, 9.39, 1.5]], "Zr": [[0.85, 7.81, 5.33], [1.43, 2.34, 10.13], [5.77, 6.42, 7.72]]}}, "density": {"method": "The volume that VASP's r²SCAN+rVV10 gave after the learned potential's quench.", "known_error": "It was 4% from the measured density (root mean square) in 45 oxide glasses and dense films.", "g_per_cm3": 7.93}, "thermal_conductivity": {"method": "Calculated by the harmonic theory of Allen and Feldman, in r²SCAN+rVV10 without spin, by our plane-wave PAW DFT code. That relaxed the cell's atoms again at its volume, to 0.003 eV/Å, and found its force constants by perturbation theory, at 500 eV and Γ. They were interpolated to 4×4×4 wavevectors, with the long-ranged forces of the Born charges. A mode's diffusivity sums its couplings to the others by the heat flux, and we gave that sum's delta function a Gaussian's standard deviation of 1.2 meV, which is four spacings of the lower half of the modes. The modes have Bose–Einstein statistics, and the structure is frozen at every temperature. Anharmonicity, the long free paths of sound waves, any electrons' heat and a film's interfaces are left out.", "known_error": "It usually reads low, and it failed its check on films. For about 55 bulk oxide glasses at room temperature, it gave a median 0.8 of the measured value, and 0.65 to 1.1 for eight in ten. About a quarter of those were measured as diffusivities, which we multiplied by our own heat capacities. For 19 oxide and nitride films the median was 0.8 too, but that range was 0.5 to 1.6, and it predicted the changes between one laboratory's films no better than assuming none. In–Zn and In–Ga–Zn oxides read 0.45 to 0.75, and no oxide of Hf or Zr could be checked. Other temperatures are nearly unchecked, and the cold values can be much lower still, as Si₃N₄'s was at 100 K.", "at_300_k_w_per_m_k": 0.812, "along_x_y_and_z_at_300_k_w_per_m_k": [0.799, 0.812, 0.825], "by_temperature_w_per_m_k": {"100 K": 0.367, "150 K": 0.524, "200 K": 0.65, "250 K": 0.743, "300 K": 0.812, "400 K": 0.9, "500 K": 0.949, "600 K": 0.979}}, "dielectric_response": {"method": "Perturbation theory in r²SCAN+rVV10 by our DFT code, on a shifted 2×2×2 mesh, with the ions' part from the harmonic modes at Γ. One soft mode can dominate that part in a cell.", "known_error": "These weren't themselves checked against measurements. In 356 oxide cells both constants were a median 2% above those of a method in VASP, whose static constant erred by about 25% against measured oxides. That one was 1.6 to 1.8 times too high for five of nine films with much La or Zr, and only 0.4 to 0.6 of the four highest measured constants, those of Nb₂O₅, SrTa₂O₆, LaLuO₃ and a bismuth borate.", "electronic_dielectric_constant": 4.06, "static_dielectric_constant": 17.0, "mean_born_charges_e": {"Al": 3.03, "Hf": 4.86, "O": -2.36, "Zr": 5.08}}, "run_times": ["r²SCAN+rVV10 relaxation, perturbation theory with a field and Allen–Feldman sums in our DFT code (101 atoms): 738 s on 16 vCPUs (AMD EPYC)."]}